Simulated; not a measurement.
{"formula": "GeSe2", "space_group": "P2_1/c", "property": "infrared spectrum", "method": {"name": "r²SCAN+rVV10, from the harmonic vibrations at Γ and the Born charges, with the response to a field in r²SCAN", "program": "dft", "known_error": "In our tests of r²SCAN on 200 measured infrared and Raman lines of 41 crystals, half of the frequencies were within 1.6% and nine in ten within 7%, soft ones worst, but no intensity was compared with a measurement."}, "notes": ["By symmetry, the optical modes are 36Ag + 36Bg, seen in Raman spectra alone; and 35Au + 34Bu, seen in infrared spectra alone.", "Only a few kinds of bond are examined in naming a mode's motion, so it may also stretch others.", "The lines are at their harmonic, transverse frequencies. Stability away from Γ wasn't calculated. Intensities are areas, averaged over directions and for a mole of the formula as it's written. A relative one has the largest as 100, and is null where symmetry forbids the line. Brackets give the direction of the field that is absorbed. Only the main shares of the kinetic energy are given.", "The remaining notes are on the crystal's structure and ground state.", "A real form can lie above another if it is made at high pressure or temperature. DFT can also misrank two forms, as r²SCAN puts rutile above anatase, and hcp Co above bcc.", "The gap in r²SCAN+rVV10 is typically 20 to 30% too narrow, by our tests."], "caution": "Some of these results are doubtful; see the notes after them.", "structure": {"cell": {"a": 7.035, "b": 16.937, "c": 11.844, "beta": 90.84}, "sites": [["Ge", "4e", 0.1708, 0.1492, 0.2772], ["Ge", "4e", 0.1592, 0.5005, 0.2994], ["Ge", "4e", 0.342, 0.1537, 0.7216], ["Ge", "4e", 0.326, 0.6903, 0.2269], ["Se", "4e", 0.0824, 0.6605, 0.0948], ["Se", "4e", 0.1585, 0.2449, 0.1334], ["Se", "4e", 0.174, 0.0223, 0.1927], ["Se", "4e", 0.2296, 0.116, 0.9019], ["Se", "4e", 0.2774, 0.0358, 0.6195], ["Se", "4e", 0.326, 0.6775, 0.791], ["Se", "4e", 0.3278, 0.6071, 0.3863], ["Se", "4e", 0.4259, 0.1705, 0.4034]], "relaxed_in": "r²SCAN+rVV10", "starting_structure": "a calculated one from the Materials Project"}, "values": {"infrared_active_lines": 69, "strongest_line_cm-1": 249, "its_intensity_km_per_mol": 132, "total_intensity_km_per_mol": 422, "highest_polar_longitudinal_frequency_cm-1": 335, "lines": [{"frequency_cm-1": 17, "symmetry": "Ag", "relative_intensity": null, "raman_active": true, "kinetic_energy": "Se 74%, Ge 26%"}, {"frequency_cm-1": 22, "symmetry": "Bg", "relative_intensity": null, "raman_active": true, "kinetic_energy": "Se 68%, Ge 32%"}, {"frequency_cm-1": 22, "symmetry": "Ag", "relative_intensity": null, "raman_active": true, "kinetic_energy": "Se 68%, Ge 32%"}, {"frequency_cm-1": 28, "symmetry": "Au (∥ b)", "relative_intensity": 0, "raman_active": false, "kinetic_energy": "Se 79%, Ge 21%"}, {"frequency_cm-1": 29, "symmetry": "Bg", "relative_intensity": null, "raman_active": true, "kinetic_energy": "Se 85%, Ge 15%"}, {"frequency_cm-1": 29, "symmetry": "Ag", "relative_intensity": null, "raman_active": true, "kinetic_energy": "Se 73%, Ge 27%"}, {"frequency_cm-1": 30, "symmetry": "Ag", "relative_intensity": null, "raman_active": true, "kinetic_energy": "Se 73%, Ge 27%"}, {"frequency_cm-1": 33, "symmetry": "Bg", "relative_intensity": null, "raman_active": true, "kinetic_energy": "Se 86%"}, {"frequency_cm-1": 34, "symmetry": "Bu (⊥ b)", "relative_intensity": 0, "raman_active": false, "kinetic_energy": "Se 88%"}, {"frequency_cm-1": 34, "symmetry": "Au (∥ b)", "relative_intensity": 0, "raman_active": false, "kinetic_energy": "Se 73%, Ge 27%"}, {"frequency_cm-1": 37, "symmetry": "Bu (⊥ b)", "relative_intensity": 0, "raman_active": false, "kinetic_energy": "Se 89%"}, {"frequency_cm-1": 38, "symmetry": "Au (∥ b)", "relative_intensity": 0, "raman_active": false, "kinetic_energy": "Se 75%, Ge 25%"}, {"frequency_cm-1": 38, "symmetry": "Bg", "relative_intensity": null, "raman_active": true, "kinetic_energy": "Se 74%, Ge 26%"}, {"frequency_cm-1": 41, "symmetry": "Au (∥ b)", "relative_intensity": 0, "raman_active": false, "kinetic_energy": "Se 74%, Ge 26%"}, {"frequency_cm-1": 41, "symmetry": "Ag", "relative_intensity": null, "raman_active": true, "kinetic_energy": "Se 79%, Ge 21%"}, {"frequency_cm-1": 43, "symmetry": "Bg", "relative_intensity": null, "raman_active": true, "kinetic_energy": "Se 81%, Ge 19%"}, {"frequency_cm-1": 46, "symmetry": "Bu (⊥ b)", "relative_intensity": 0, "raman_active": false, "kinetic_energy": "Se 81%, Ge 19%"}, {"frequency_cm-1": 51, "symmetry": "Au (∥ b)", "relative_intensity": 0, "raman_active": false, "kinetic_energy": "Se 94%"}, {"frequency_cm-1": 52, "symmetry": "Ag", "relative_intensity": null, "raman_active": true, "kinetic_energy": "Se 93%"}, {"frequency_cm-1": 55, "symmetry": "Au (∥ b)", "relative_intensity": 0, "raman_active": false, "kinetic_energy": "Se 91%"}, {"frequency_cm-1": 56, "symmetry": "Ag", "relative_intensity": null, "raman_active": true, "kinetic_energy": "Se 91%"}, {"frequency_cm-1": 59, "symmetry": "Bg", "relative_intensity": null, "raman_active": true, "kinetic_energy": "Se 85%"}, {"frequency_cm-1": 59, "symmetry": "Bu (⊥ b)", "relative_intensity": 0, "raman_active": false, "kinetic_energy": "Se 83%, Ge 17%"}, {"frequency_cm-1": 61, "symmetry": "Au (∥ b)", "relative_intensity": 0, "raman_active": false, "kinetic_energy": "Se 92%"}, {"frequency_cm-1": 62, "symmetry": "Bu (⊥ b)", "relative_intensity": 0, "raman_active": false, "kinetic_energy": "Se 68%, Ge 32%"}, {"frequency_cm-1": 62, "symmetry": "Ag", "relative_intensity": null, "raman_active": true, "kinetic_energy": "Se 92%"}, {"frequency_cm-1": 62, "symmetry": "Bg", "relative_intensity": null, "raman_active": true, "kinetic_energy": "Se 67%, Ge 33%"}, {"frequency_cm-1": 64, "symmetry": "Bg", "relative_intensity": null, "raman_active": true, "kinetic_energy": "Se 86%"}, {"frequency_cm-1": 66, "symmetry": "Bu (⊥ b)", "relative_intensity": 0, "raman_active": false, "kinetic_energy": "Se 83%, Ge 17%"}, {"frequency_cm-1": 66, "symmetry": "Bu (⊥ b)", "relative_intensity": 0, "raman_active": false, "kinetic_energy": "Se 80%, Ge 20%"}, {"frequency_cm-1": 67, "symmetry": "Bg", "relative_intensity": null, "raman_active": true, "kinetic_energy": "Se 88%"}, {"frequency_cm-1": 70, "symmetry": "Au (∥ b)", "relative_intensity": 0, "raman_active": false, "kinetic_energy": "Se 70%, Ge 30%"}, {"frequency_cm-1": 70, "symmetry": "Bg", "relative_intensity": null, "raman_active": true, "kinetic_energy": "Se 74%, Ge 26%"}, {"frequency_cm-1": 71, "symmetry": "Bu (⊥ b)", "relative_intensity": 0, "raman_active": false, "kinetic_energy": "Se 88%"}, {"frequency_cm-1": 72, "symmetry": "Ag", "relative_intensity": null, "raman_active": true, "kinetic_energy": "Se 76%, Ge 24%"}, {"frequency_cm-1": 72, "symmetry": "Ag", "relative_intensity": null, "raman_active": true, "kinetic_energy": "Se 66%, Ge 34%"}, {"frequency_cm-1": 73, "symmetry": "Au (∥ b)", "relative_intensity": 0, "raman_active": false, "kinetic_energy": "Se 75%, Ge 25%"}, {"frequency_cm-1": 77, "symmetry": "Au (∥ b)", "relative_intensity": 0, "raman_active": false, "kinetic_energy": "Se 68%, Ge 32%"}, {"frequency_cm-1": 80, "symmetry": "Ag", "relative_intensity": null, "raman_active": true, "kinetic_energy": "Se 76%, Ge 24%"}, {"frequency_cm-1": 80, "symmetry": "Au (∥ b)", "relative_intensity": 2, "raman_active": false, "kinetic_energy": "Se 75%, Ge 25%"}, {"frequency_cm-1": 81, "symmetry": "Bu (⊥ b)", "relative_intensity": 0, "raman_active": false, "kinetic_energy": "Se 70%, Ge 30%"}, {"frequency_cm-1": 82, "symmetry": "Bg", "relative_intensity": null, "raman_active": true, "kinetic_energy": "Se 69%, Ge 31%"}, {"frequency_cm-1": 84, "symmetry": "Ag", "relative_intensity": null, "raman_active": true, "kinetic_energy": "Se 80%, Ge 20%"}, {"frequency_cm-1": 85, "symmetry": "Bg", "relative_intensity": null, "raman_active": true, "kinetic_energy": "Se 72%, Ge 28%"}, {"frequency_cm-1": 85, "symmetry": "Ag", "relative_intensity": null, "raman_active": true, "kinetic_energy": "Se 74%, Ge 26%"}, {"frequency_cm-1": 86, "symmetry": "Au (∥ b)", "relative_intensity": 0, "raman_active": false, "kinetic_energy": "Se 77%, Ge 23%"}, {"frequency_cm-1": 87, "symmetry": "Bu (⊥ b)", "relative_intensity": 0, "raman_active": false, "kinetic_energy": "Se 77%, Ge 23%"}, {"frequency_cm-1": 87, "symmetry": "Bg", "relative_intensity": null, "raman_active": true, "kinetic_energy": "Se 80%, Ge 20%"}, {"frequency_cm-1": 88, "symmetry": "Bu (⊥ b)", "relative_intensity": 1, "raman_active": false, "kinetic_energy": "Se 77%, Ge 23%"}, {"frequency_cm-1": 92, "symmetry": "Bu (⊥ b)", "relative_intensity": 0, "raman_active": false, "kinetic_energy": "Se 69%, Ge 31%"}, {"frequency_cm-1": 92, "symmetry": "Bg", "relative_intensity": null, "raman_active": true, "kinetic_energy": "Se 70%, Ge 30%"}, {"frequency_cm-1": 93, "symmetry": "Bg", "relative_intensity": null, "raman_active": true, "kinetic_energy": "Se 83%, Ge 17%"}, {"frequency_cm-1": 93, "symmetry": "Ag", "relative_intensity": null, "raman_active": true, "kinetic_energy": "Se 73%, Ge 27%"}, {"frequency_cm-1": 94, "symmetry": "Au (∥ b)", "relative_intensity": 2, "raman_active": false, "kinetic_energy": "Se 75%, Ge 25%"}, {"frequency_cm-1": 95, "symmetry": "Au (∥ b)", "relative_intensity": 2, "raman_active": false, "kinetic_energy": "Se 75%, Ge 25%"}, {"frequency_cm-1": 96, "symmetry": "Bu (⊥ b)", "relative_intensity": 1, "raman_active": false, "kinetic_energy": "Se 78%, Ge 22%"}, {"frequency_cm-1": 97, "symmetry": "Ag", "relative_intensity": null, "raman_active": true, "kinetic_energy": "Se 76%, Ge 24%"}, {"frequency_cm-1": 102, "symmetry": "Bu (⊥ b)", "relative_intensity": 3, "raman_active": false, "kinetic_energy": "Se 77%, Ge 23%"}, {"frequency_cm-1": 103, "symmetry": "Bg", "relative_intensity": null, "raman_active": true, "kinetic_energy": "Se 75%, Ge 25%"}, {"frequency_cm-1": 105, "symmetry": "Ag", "relative_intensity": null, "raman_active": true, "kinetic_energy": "Se 82%, Ge 18%"}, {"frequency_cm-1": 105, "symmetry": "Au (∥ b)", "relative_intensity": 1, "raman_active": false, "kinetic_energy": "Se 82%, Ge 18%"}, {"frequency_cm-1": 116, "symmetry": "Ag", "relative_intensity": null, "raman_active": true, "kinetic_energy": "Se 67%, Ge 33%"}, {"frequency_cm-1": 116, "symmetry": "Bg", "relative_intensity": null, "raman_active": true, "kinetic_energy": "Se 71%, Ge 29%"}, {"frequency_cm-1": 116, "symmetry": "Bu (⊥ b)", "relative_intensity": 0, "raman_active": false, "kinetic_energy": "Se 71%, Ge 29%"}, {"frequency_cm-1": 117, "symmetry": "Bg", "relative_intensity": null, "raman_active": true, "kinetic_energy": "Se 73%, Ge 27%"}, {"frequency_cm-1": 118, "symmetry": "Au (∥ b)", "relative_intensity": 0, "raman_active": false, "kinetic_energy": "Se 68%, Ge 32%"}, {"frequency_cm-1": 118, "symmetry": "Bu (⊥ b)", "relative_intensity": 0, "raman_active": false, "kinetic_energy": "Se 73%, Ge 27%"}, {"frequency_cm-1": 119, "symmetry": "Ag", "relative_intensity": null, "raman_active": true, "kinetic_energy": "Se 70%, Ge 30%"}, {"frequency_cm-1": 121, "symmetry": "Au (∥ b)", "relative_intensity": 3, "raman_active": false, "kinetic_energy": "Se 73%, Ge 27%"}, {"frequency_cm-1": 124, "symmetry": "Bu (⊥ b)", "relative_intensity": 0, "raman_active": false, "kinetic_energy": "Se 68%, Ge 32%"}, {"frequency_cm-1": 126, "symmetry": "Bg", "relative_intensity": null, "raman_active": true, "kinetic_energy": "Se 71%, Ge 29%"}, {"frequency_cm-1": 141, "symmetry": "Ag", "relative_intensity": null, "raman_active": true, "kinetic_energy": "Se 73%, Ge 27%"}, {"frequency_cm-1": 141, "symmetry": "Au (∥ b)", "relative_intensity": 0, "raman_active": false, "kinetic_energy": "Se 75%, Ge 25%"}, {"frequency_cm-1": 150, "symmetry": "Ag", "relative_intensity": null, "raman_active": true, "kinetic_energy": "Se 69%, Ge 31%"}, {"frequency_cm-1": 151, "symmetry": "Au (∥ b)", "relative_intensity": 0, "raman_active": false, "kinetic_energy": "Se 69%, Ge 31%"}, {"frequency_cm-1": 164, "symmetry": "Bu (⊥ b)", "relative_intensity": 0, "raman_active": false, "kinetic_energy": "Se 72%, Ge 28%"}, {"frequency_cm-1": 165, "symmetry": "Bg", "relative_intensity": null, "raman_active": true, "kinetic_energy": "Se 72%, Ge 28%"}, {"frequency_cm-1": 192, "symmetry": "Bg", "relative_intensity": null, "raman_active": true, "kinetic_energy": "Se 98%"}, {"frequency_cm-1": 192, "symmetry": "Bu (⊥ b)", "relative_intensity": 0, "raman_active": false, "kinetic_energy": "Se 98%"}, {"frequency_cm-1": 192, "symmetry": "Ag", "relative_intensity": null, "raman_active": true, "kinetic_energy": "Se 98%"}, {"frequency_cm-1": 194, "symmetry": "Au (∥ b)", "relative_intensity": 0, "raman_active": false, "kinetic_energy": "Se 98%"}, {"frequency_cm-1": 207, "symmetry": "Bg", "relative_intensity": null, "raman_active": true, "kinetic_energy": "Se 99%"}, {"frequency_cm-1": 209, "symmetry": "Au (∥ b)", "relative_intensity": 0, "raman_active": false, "kinetic_energy": "Se 99%"}, {"frequency_cm-1": 209, "symmetry": "Ag", "relative_intensity": null, "raman_active": true, "kinetic_energy": "Se 99%"}, {"frequency_cm-1": 209, "symmetry": "Bu (⊥ b)", "relative_intensity": 0, "raman_active": false, "kinetic_energy": "Se 99%"}, {"frequency_cm-1": 211, "symmetry": "Bg", "relative_intensity": null, "raman_active": true, "kinetic_energy": "Se 96%"}, {"frequency_cm-1": 211, "symmetry": "Bu (⊥ b)", "relative_intensity": 0, "raman_active": false, "kinetic_energy": "Se 96%"}, {"frequency_cm-1": 211, "symmetry": "Ag", "relative_intensity": null, "raman_active": true, "kinetic_energy": "Se 96%"}, {"frequency_cm-1": 212, "symmetry": "Au (∥ b)", "relative_intensity": 0, "raman_active": false, "kinetic_energy": "Se 96%"}, {"frequency_cm-1": 213, "symmetry": "Ag", "relative_intensity": null, "raman_active": true, "kinetic_energy": "Se 97%"}, {"frequency_cm-1": 213, "symmetry": "Bu (⊥ b)", "relative_intensity": 0, "raman_active": false, "kinetic_energy": "Se 98%"}, {"frequency_cm-1": 214, "symmetry": "Au (∥ b)", "relative_intensity": 0, "raman_active": false, "kinetic_energy": "Se 97%"}, {"frequency_cm-1": 214, "symmetry": "Bg", "relative_intensity": null, "raman_active": true, "kinetic_energy": "Se 97%"}, {"frequency_cm-1": 244, "symmetry": "Au (∥ b)", "relative_intensity": 11, "raman_active": false, "kinetic_energy": "Ge 57%, Se 43%", "motion": "stretches Ge–Se"}, {"frequency_cm-1": 244, "symmetry": "Bu (⊥ b)", "relative_intensity": 0, "raman_active": false, "kinetic_energy": "Ge 57%, Se 43%", "motion": "stretches Ge–Se"}, {"frequency_cm-1": 244, "symmetry": "Ag", "relative_intensity": null, "raman_active": true, "kinetic_energy": "Ge 57%, Se 43%", "motion": "stretches Ge–Se"}, {"frequency_cm-1": 245, "symmetry": "Bg", "relative_intensity": null, "raman_active": true, "kinetic_energy": "Ge 56%, Se 44%", "motion": "stretches Ge–Se"}, {"frequency_cm-1": 248, "symmetry": "Ag", "relative_intensity": null, "raman_active": true, "kinetic_energy": "Ge 56%, Se 44%", "motion": "stretches Ge–Se"}, {"frequency_cm-1": 249, "symmetry": "Au (∥ b)", "relative_intensity": 100, "raman_active": false, "kinetic_energy": "Ge 57%, Se 43%", "motion": "stretches Ge–Se"}, {"frequency_cm-1": 250, "symmetry": "Au (∥ b)", "relative_intensity": 30, "raman_active": false, "kinetic_energy": "Ge 53%, Se 47%", "motion": "stretches Ge–Se"}, {"frequency_cm-1": 250, "symmetry": "Ag", "relative_intensity": null, "raman_active": true, "kinetic_energy": "Ge 53%, Se 47%", "motion": "stretches Ge–Se"}, {"frequency_cm-1": 251, "symmetry": "Bg", "relative_intensity": null, "raman_active": true, "kinetic_energy": "Ge 53%, Se 47%", "motion": "stretches Ge–Se"}, {"frequency_cm-1": 251, "symmetry": "Bu (⊥ b)", "relative_intensity": 22, "raman_active": false, "kinetic_energy": "Ge 54%, Se 46%", "motion": "stretches Ge–Se"}, {"frequency_cm-1": 254, "symmetry": "Au (∥ b)", "relative_intensity": 0, "raman_active": false, "kinetic_energy": "Ge 53%, Se 47%", "motion": "stretches Ge–Se"}, {"frequency_cm-1": 254, "symmetry": "Ag", "relative_intensity": null, "raman_active": true, "kinetic_energy": "Ge 53%, Se 47%", "motion": "stretches Ge–Se"}, {"frequency_cm-1": 255, "symmetry": "Bu (⊥ b)", "relative_intensity": 86, "raman_active": false, "kinetic_energy": "Ge 53%, Se 47%", "motion": "stretches Ge–Se"}, {"frequency_cm-1": 255, "symmetry": "Bg", "relative_intensity": null, "raman_active": true, "kinetic_energy": "Ge 54%, Se 46%", "motion": "stretches Ge–Se"}, {"frequency_cm-1": 263, "symmetry": "Bg", "relative_intensity": null, "raman_active": true, "kinetic_energy": "Ge 52%, Se 48%", "motion": "stretches Ge–Se"}, {"frequency_cm-1": 264, "symmetry": "Bu (⊥ b)", "relative_intensity": 3, "raman_active": false, "kinetic_energy": "Ge 52%, Se 48%", "motion": "stretches Ge–Se"}, {"frequency_cm-1": 264, "symmetry": "Au (∥ b)", "relative_intensity": 0, "raman_active": false, "kinetic_energy": "Ge 53%, Se 47%", "motion": "stretches Ge–Se"}, {"frequency_cm-1": 265, "symmetry": "Ag", "relative_intensity": null, "raman_active": true, "kinetic_energy": "Ge 53%, Se 47%", "motion": "stretches Ge–Se"}, {"frequency_cm-1": 268, "symmetry": "Bg", "relative_intensity": null, "raman_active": true, "kinetic_energy": "Ge 62%, Se 38%", "motion": "stretches Ge–Se"}, {"frequency_cm-1": 274, "symmetry": "Bu (⊥ b)", "relative_intensity": 6, "raman_active": false, "kinetic_energy": "Ge 63%, Se 37%", "motion": "stretches Ge–Se"}, {"frequency_cm-1": 281, "symmetry": "Ag", "relative_intensity": null, "raman_active": true, "kinetic_energy": "Ge 66%, Se 34%", "motion": "stretches Ge–Se"}, {"frequency_cm-1": 281, "symmetry": "Au (∥ b)", "relative_intensity": 0, "raman_active": false, "kinetic_energy": "Ge 67%, Se 33%", "motion": "stretches Ge–Se"}, {"frequency_cm-1": 282, "symmetry": "Bu (⊥ b)", "relative_intensity": 0, "raman_active": false, "kinetic_energy": "Ge 68%, Se 32%", "motion": "stretches Ge–Se"}, {"frequency_cm-1": 283, "symmetry": "Bg", "relative_intensity": null, "raman_active": true, "kinetic_energy": "Ge 70%, Se 30%", "motion": "stretches Ge–Se"}, {"frequency_cm-1": 285, "symmetry": "Bu (⊥ b)", "relative_intensity": 0, "raman_active": false, "kinetic_energy": "Ge 59%, Se 41%", "motion": "stretches Ge–Se"}, {"frequency_cm-1": 289, "symmetry": "Ag", "relative_intensity": null, "raman_active": true, "kinetic_energy": "Ge 63%, Se 37%", "motion": "stretches Ge–Se"}, {"frequency_cm-1": 290, "symmetry": "Au (∥ b)", "relative_intensity": 3, "raman_active": false, "kinetic_energy": "Ge 64%, Se 36%", "motion": "stretches Ge–Se"}, {"frequency_cm-1": 290, "symmetry": "Bg", "relative_intensity": null, "raman_active": true, "kinetic_energy": "Ge 60%, Se 40%", "motion": "stretches Ge–Se"}, {"frequency_cm-1": 293, "symmetry": "Bu (⊥ b)", "relative_intensity": 4, "raman_active": false, "kinetic_energy": "Ge 62%, Se 38%", "motion": "stretches Ge–Se"}, {"frequency_cm-1": 293, "symmetry": "Ag", "relative_intensity": null, "raman_active": true, "kinetic_energy": "Ge 63%, Se 37%", "motion": "stretches Ge–Se"}, {"frequency_cm-1": 293, "symmetry": "Bg", "relative_intensity": null, "raman_active": true, "kinetic_energy": "Ge 61%, Se 39%", "motion": "stretches Ge–Se"}, {"frequency_cm-1": 294, "symmetry": "Au (∥ b)", "relative_intensity": 0, "raman_active": false, "kinetic_energy": "Ge 64%, Se 36%", "motion": "stretches Ge–Se"}, {"frequency_cm-1": 300, "symmetry": "Ag", "relative_intensity": null, "raman_active": true, "kinetic_energy": "Ge 60%, Se 40%", "motion": "stretches Ge–Se"}, {"frequency_cm-1": 300, "symmetry": "Au (∥ b)", "relative_intensity": 3, "raman_active": false, "kinetic_energy": "Ge 60%, Se 40%", "motion": "stretches Ge–Se"}, {"frequency_cm-1": 301, "symmetry": "Bu (⊥ b)", "relative_intensity": 1, "raman_active": false, "kinetic_energy": "Ge 62%, Se 38%", "motion": "stretches Ge–Se"}, {"frequency_cm-1": 301, "symmetry": "Bg", "relative_intensity": null, "raman_active": true, "kinetic_energy": "Ge 63%, Se 37%", "motion": "stretches Ge–Se"}, {"frequency_cm-1": 302, "symmetry": "Ag", "relative_intensity": null, "raman_active": true, "kinetic_energy": "Ge 63%, Se 37%", "motion": "stretches Ge–Se"}, {"frequency_cm-1": 303, "symmetry": "Au (∥ b)", "relative_intensity": 0, "raman_active": false, "kinetic_energy": "Ge 64%, Se 36%", "motion": "stretches Ge–Se"}, {"frequency_cm-1": 304, "symmetry": "Bu (⊥ b)", "relative_intensity": 0, "raman_active": false, "kinetic_energy": "Ge 62%, Se 38%", "motion": "stretches Ge–Se"}, {"frequency_cm-1": 304, "symmetry": "Bg", "relative_intensity": null, "raman_active": true, "kinetic_energy": "Ge 65%, Se 35%", "motion": "stretches Ge–Se"}, {"frequency_cm-1": 308, "symmetry": "Bg", "relative_intensity": null, "raman_active": true, "kinetic_energy": "Ge 59%, Se 41%", "motion": "stretches Ge–Se"}, {"frequency_cm-1": 311, "symmetry": "Bu (⊥ b)", "relative_intensity": 2, "raman_active": false, "kinetic_energy": "Ge 62%, Se 38%", "motion": "stretches Ge–Se"}, {"frequency_cm-1": 312, "symmetry": "Au (∥ b)", "relative_intensity": 0, "raman_active": false, "kinetic_energy": "Ge 60%, Se 40%", "motion": "stretches Ge–Se"}, {"frequency_cm-1": 313, "symmetry": "Ag", "relative_intensity": null, "raman_active": true, "kinetic_energy": "Ge 59%, Se 41%", "motion": "stretches Ge–Se"}, {"frequency_cm-1": 327, "symmetry": "Ag", "relative_intensity": null, "raman_active": true, "kinetic_energy": "Ge 66%, Se 34%", "motion": "stretches Ge–Se"}, {"frequency_cm-1": 329, "symmetry": "Au (∥ b)", "relative_intensity": 0, "raman_active": false, "kinetic_energy": "Ge 66%, Se 34%", "motion": "stretches Ge–Se"}, {"frequency_cm-1": 330, "symmetry": "Bu (⊥ b)", "relative_intensity": 24, "raman_active": false, "kinetic_energy": "Ge 65%, Se 35%", "motion": "stretches Ge–Se"}, {"frequency_cm-1": 334, "symmetry": "Bg", "relative_intensity": null, "raman_active": true, "kinetic_energy": "Ge 65%, Se 35%", "motion": "stretches Ge–Se"}]}, "ground_state": {"method": "r²SCAN+rVV10", "program": "dft", "energy_above_hull_meV_per_atom": 9, "magnetic_order": "none"}, "notes_on_the_results": {"notes": ["The second strongest line, at 255 cm⁻¹, is 86% as strong as the strongest, so a small error could make them change places.", "The Born charges, as means over directions and each element's atoms, are 2.41 for Ge and −1.21 for Se. A line's dipole needn't follow from the mean Born charges, since their principal values run from 1.06 to 3.72 for Ge and from −2.29 to −0.40 for Se.", "The lowest vibration at Γ, at 17 cm⁻¹, is too near zero to tell whether the crystal would distort.", "The remaining notes are on the crystal's structure and ground state.", "The crystal lies 9 meV per atom above another structure of this formula, one from the Materials Project in space group I-42d, whose strongest bonds, judged by their lengths, form a three-dimensional network."]}, "run_times": {"this_property": ["r²SCAN+rVV10 finite-difference Γ-point phonons with their ground state (48 atoms, 12 k-points): 30 min on 16 vCPUs (AMD EPYC).", "r²SCAN DFPT permittivity and Born charges with their ground state (48 atoms, 12 k-points, 30-point k-mesh for the density and further k-points of its own for the field's response): 14 min on 16 vCPUs (Intel Xeon).", "Together these used 12 vCPU-hours."]}}